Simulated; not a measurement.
{"formula": "K2YbMgAs2", "space_group": "P-4m2", "property": "refractive index and optical absorption", "method": {"name": "r²SCAN+rVV10 by independent particles, moved to HSE06's gap, without excitons, local fields, phonons or spin–orbit coupling", "program": "dft", "known_error": "We have no test on compounds of ytterbium, and in our tests on 54 other crystals with direct gaps over 1.2 eV, it missed the refractive index measured below the gap by 3% on average."}, "notes": ["The onsets share the error of HSE06's gap. In our tests on two compounds of divalent ytterbium, HSE06's gap without spin–orbit coupling was 0.3 and 0.85 eV narrower than the measured one.", "HSE06 puts ytterbium's filled 4f levels too high, so a gap that starts from them is too narrow, and far too narrow with the coupling.", "The remaining notes are on the crystal's structure and ground state.", "r²SCAN binds trivalent Yb too weakly, by about 0.6 eV for each Yb atom beyond its usual error, and divalent YbCl₂ by 0.4, in our tests against measurement.", "r²SCAN puts ytterbium's filled 4f states too high, so the real gap may be much wider than r²SCAN's.", "The ground state's two gaps alone don't show whether spin–orbit coupling has inverted the bands.", "With spin–orbit coupling a gap in r²SCAN+rVV10 is usually too narrow, unless the bands are inverted, so it needn't be nearer the real one than the gap without."], "caution": "Some of these results are doubtful; see the notes after them.", "values": {"refractive_index_at_long_wavelengths": 2.55, "electronic_permittivity": 6.53, "refractive_index_at_589_nm": 2.73, "refractive_index_at_589_nm_by_polarisation": {"across c": 2.78, "along c": 2.65}, "birefringence_at_long_wavelengths": 0.142, "birefringence_at_589_nm": 0.126, "abbe_number": null, "onset_of_direct_absorption_at_1_per_μm_eV": 1.58, "onset_above_band_gap_eV": 0.27, "onset_of_direct_absorption_at_10_per_μm_eV": 1.75, "direct_absorption_at_589_nm_per_μm": 14, "efficiency_of_an_ideal_solar_cell_0.5_μm_thick_by_direct_absorption_percent": 27.4}, "structure": {"cell": {"a": 4.742, "c": 7.752}, "sites": [["K", "2g", 0, 0.5, 0.3666], ["Yb", "1a", 0, 0, 0], ["Mg", "1b", 0.5, 0.5, 0], ["As", "2g", 0, 0.5, 0.8044]], "relaxed_in": "r²SCAN+rVV10", "starting_structure": "a calculated one from the Open Quantum Materials Database"}, "ground_state": {"method": "r²SCAN+rVV10", "program": "dft", "energy_above_hull_meV_per_atom": 16, "magnetic_order": "none"}, "notes_on_the_results": {"notes": ["The shift to HSE06's gap, of 1.05 eV, is probably set by d or f levels. It would then be false for the other transitions, and this spectrum far from the real one.", "Every transition is moved up by 1.05 eV, which makes the least direct gap 1.36 eV, as in HSE06. The band gap in HSE06 is 1.31 eV, and without phonons nothing is absorbed between the two.", "The transition across r²SCAN+rVV10's least direct gap, at Γ, is weak: its Kane energy 2|p|²/m is 0.02 eV, as a mean over polarisations (0.03 across c and 0.00 along c). That is summed over the 5 transitions within about 0.03 eV of the lowest. The first transition at that point whose mean Kane energy is 1 eV or more lies 2.14 eV higher.", "The polarisations' onsets lie close together: their spread, from where one reaches 1 per μm to where all do, is 0.06 eV.", "Up to 8 eV, the mean ε₂, smoothed by 0.1 eV, has peaks of 3.7 at 2.3 eV and 12 at 5.2 eV.", "Light of 589 nm lies above the direct gap, so the index there is the real part of a complex one, which we haven't tested and which can change fast with the wavelength. The mean index doesn't rise from 656 nm to 486, where it is 2.78 and 2.37, so it has no Abbe number.", "Sunlight (AM1.5G) offers 35.6 mA/cm² above the band gap of 1.31 eV, of which a film 500 nm thick on a mirror, with no reflection at its front, absorbs 29.5. With only the radiative loss of a perfect absorber with that gap, a film's efficiency would be 27.4%. That is as uncertain as the absorption near the edge.", "The shift exceeds the gap that it corrects, so the strength of the absorption near the edge is uncertain. r²SCAN+rVV10 misplaces the f levels of Yb, so the transitions from or to them are unreliable.", "Spin–orbit coupling, which is left out, narrows the least direct gap by 0.49 eV, and may move the onsets by as much. A solar cell's efficiency could be far from this one."]}, "run_times": {"this_property": ["HSE06 single point with band energies (6 atoms, 108 k-points, bands at 5 k-points): 2.4 min on 16 vCPUs (Intel Xeon).", "r²SCAN+rVV10 single point with independent-particle optics (6 atoms, 192 k-points, 48-point k-mesh for the optics, 78 bands, k·p interpolation between the k-points): 37 s on 4 vCPUs (Intel Xeon).", "r²SCAN+rVV10 single point with independent-particle optics (6 atoms, 192 k-points, 1 k-point for the optics, 14 empty bands): 27 s on 4 vCPUs (Intel Xeon).", "Together these used 43 vCPU-minutes."]}}